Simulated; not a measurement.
{"formula": "La2Co3CuAs4", "space_group": "P-4m2", "property": "orbital make-up of the electronic states", "method": {"name": "r²SCAN, with Löwdin's projections of the states", "program": "our DFT code", "known_error": "In our tests on 61 crystals, our DFT code and VASP agreed within 0.05 eV on a centre and 1 point on a share nine times in ten, but another choice of orbitals often changes a share by 10 to 60% of itself, and typically moves a centre by 0.1 eV, or by 0.3 for an early metal's d and 0.7 for a metal's p."}, "notes": ["Our DFT code projects the states on free atoms' orbitals, made orthogonal by Löwdin's method, and our own script averages over energy, so counts and shares are approximate.", "A shell's centre is the mean energy of the middle 80% of its filled states, over all its element's atoms, and its marks are the means around their 10% and 90% points. Its count includes its share of the bonds, so a formally empty shell has one too.", "Energies are from the Fermi level, and states are counted down to −12 eV, or −17 for La 5d, As 4s and As 4p. A shell may have gaps between its marks, so its centre is a mean and needn't be a level. Weight in a distant band can pull a mark far out, and the centre too.", "Densities of states are of both spins, and are converged to about 5%, except beside narrow peaks and in dips. Those at the Fermi level are averaged over about 0.1 eV, so beside a steep edge they take in its tail.", "The rest of the states lies in shells that aren't named, such as most elements' outer s, or in no orbital, as between the atoms. Most metals' empty p shells aren't projected on, so their neighbours' counts and shares take in part of that weight.", "The d shell of La is wide enough to take in part of the neighbours' states, so its weight in the filled states and at the Fermi level can be too high.", "The f shell of La is empty in the free atom, so its count is mixed in from other states, and its weight in the filled states and at the Fermi level depends much on the projection.", "The remaining notes are on the crystal's structure and ground state.", "r²SCAN puts the magnetic metals Cr, Fe and Co too low in energy beside many of their compounds, so one that has been made can seem unstable, most of all where that element is among its competing phases.", "r²SCAN can give a metal moments that are too large, or that the real one lacks, and can choose the wrong order."], "caution": "The crystal's structure or ground state is in some doubt; see the notes after the results.", "structure": {"cell": {"a": 4.233, "c": 9.592}, "sites": [["La", "2g", 0, 0.5, 0.2565], ["Co", "1a", 0, 0, 0], ["Co", "2g", 0, 0.5, 0.6075], ["Cu", "1b", 0.5, 0.5, 0], ["As", "1c", 0.5, 0.5, 0.5], ["As", "1d", 0, 0, 0.5], ["As", "2g", 0, 0.5, 0.8573]], "relaxed_in": "r²SCAN", "starting_structure": "a calculated one from the Alexandria database"}, "values": {"filled_shells": {"La 5d": {"electrons_per_atom": 2.3, "centre_eV": null, "lower_mark_eV": null, "upper_mark_eV": -0.6}, "La 4f": {"electrons_per_atom": 0.2, "centre_eV": -1.85, "lower_mark_eV": -5.4, "upper_mark_eV": -0.3}, "Co 3d": {"electrons_per_atom": 7.9, "centre_eV": -1.87, "lower_mark_eV": -4.0, "upper_mark_eV": -0.7}, "Cu 3d": {"electrons_per_atom": 9.7, "centre_eV": -3.45, "lower_mark_eV": -4.5, "upper_mark_eV": -2.4}, "As 4s": {"electrons_per_atom": 1.5, "centre_eV": -11.65, "lower_mark_eV": -12.7, "upper_mark_eV": -7.6}, "As 4p": {"electrons_per_atom": 3.7, "centre_eV": -3.98, "lower_mark_eV": -6.1, "upper_mark_eV": -1.3}}, "states_at_the_fermi_level_per_eV_per_atom": 0.33, "mean_states_per_eV_per_atom_in_ranges_from_the_fermi_level": {"−1.5 to 0 eV": 1.03, "−0.3 to 0 eV": 0.42, "0 to 0.3 eV": 0.32, "0 to 1.5 eV": 0.4}, "shares_at_the_fermi_level_percent": {"Co 3d": 47, "As 4p": 22, "La 5d": 15, "La 4f": 5, "As 4s": 2, "Cu 3d": 2, "the rest": 7}, "states_at_the_fermi_level_per_eV_per_atom_of_its_element": {"La 5d": 0.24, "La 4f": 0.077, "Co 3d": 0.52, "Cu 3d": 0.062, "As 4s": 0.02, "As 4p": 0.18}}, "ground_state": {"method": "r²SCAN", "program": "our DFT code", "energy_above_hull_meV_per_atom": 59, "magnetic_order": "antiferromagnetic", "kind_of_order_is_decided_in_this_method": false}, "notes_on_the_results": {"notes": ["Part of La 5d lies far down, among the s bands, which pull its lower mark down to −9.8 eV, and can pull its centre too, which comes out at −3.20 eV, so neither is given as a value.", "Within 1.5 eV of the Fermi level the density of states, per eV and atom and averaged over about 0.1 eV, is highest (1.98) at −1.40 eV. It stays above half of that from −1.83 to −0.83 eV, which reaches beyond those 1.5 eV. Within 1.5 eV of the Fermi level it is lowest (0.29) at +0.85 eV.", "The remaining notes are on the crystal's structure and ground state.", "The magnetic order is undecided, since the lowest states are too close to rank with confidence."]}, "run_times": {"this_property": ["Our DFT code, r²SCAN single point with density of states (20 atoms, 243 k-points, 1,024-point k-mesh for the density of states, spin-polarised): 2.4 min on 16 vCPUs (AMD EPYC)."]}}